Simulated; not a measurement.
{"formula": "Bi2I4O13", "space_group": "P2_12_12_1", "property": "relaxed structure and ground state", "method": {"name": "vdW-DF-cx", "program": "VASP 6.6.1", "in_general": "The crystal is relaxed with density functional theory in VASP, a plane-wave PAW code, using vdW-DF-cx, a nonlocal van der Waals functional, with spin. DFT starts from a learned potential's guess (PET-MAD or PET-OMat) where that lies near the starting structure, and from the starting structure too where the guess goes far. A few collinear magnetic orders are tried wherever a moment survives, and the relaxation keeps the starting symmetry unless such an order lowers it. All this is at 0 K, for perfectly ordered crystals, without zero-point energy, spin–orbit coupling or a Hubbard U. VASP gives the energies, forces and stresses, and our own optimiser moves the atoms and the cell, with the stress corrected for the finite cutoff.", "caveats": ["Spin–orbit coupling, which is left out, may narrow this gap. In our tests on 266 insulators with bismuth, pooled over methods from PBE and r²SCAN to hybrids and G₀W₀, it took 0.45 eV off the gap in the median, and up to 1.7."]}, "values": {"volume_Å3_per_atom": 15.38, "density_g_per_cm3": 6.44, "formation_energy_eV_per_atom": -0.675, "band_gap_eV": 2.79, "least_direct_gap_eV": 2.79, "magnetic_order": "none"}, "structure": {"cell": {"a": 5.641, "b": 12.299, "c": 16.85}, "sites": [["Bi", "4a", 0.2202, 0.153, 0.1751], ["Bi", "4a", 0.239, 0.5102, 0.2012], ["I", "4a", 0.0657, 0.1413, 0.9702], ["I", "4a", 0.1252, 0.5489, 0.9295], ["I", "4a", 0.1923, 0.8275, 0.2357], ["I", "4a", 0.2373, 0.8319, 0.9134], ["O", "4a", 0.0177, 0.0696, 0.4003], ["O", "4a", 0.0372, 0.5047, 0.5583], ["O", "4a", 0.047, 0.63, 0.4248], ["O", "4a", 0.0642, 0.1697, 0.5551], ["O", "4a", 0.074, 0.5378, 0.8214], ["O", "4a", 0.0925, 0.9423, 0.5488], ["O", "4a", 0.0849, 0.3307, 0.2018], ["O", "4a", 0.089, 0.8436, 0.8152], ["O", "4a", 0.0931, 0.2933, 0.3927], ["O", "4a", 0.0943, 0.9838, 0.2238], ["O", "4a", 0.0931, 0.1537, 0.8161], ["O", "4a", 0.1381, 0.6665, 0.2633], ["O", "4a", 0.2013, 0.7169, 0.5588]], "relaxed_in": "vdW-DF-cx", "starting_structure": "a measured one from the Crystallography Open Database", "before_relaxation": {"space_group": "P2_12_12_1", "cell": {"a": 5.683, "b": 12.394, "c": 16.849}, "sites": [["Bi", "4a", 0.216, 0.1559, 0.175], ["Bi", "4a", 0.2277, 0.5123, 0.2027], ["I", "4a", 0.0604, 0.1405, 0.97], ["I", "4a", 0.1202, 0.547, 0.9276], ["I", "4a", 0.1887, 0.8279, 0.2353], ["I", "4a", 0.236, 0.8325, 0.9115], ["O", "4a", 0.0286, 0.0683, 0.3987], ["O", "4a", 0.0369, 0.5066, 0.5579], ["O", "4a", 0.0416, 0.632, 0.4238], ["O", "4a", 0.0634, 0.1642, 0.5576], ["O", "4a", 0.0818, 0.537, 0.8196], ["O", "4a", 0.0861, 0.9418, 0.5498], ["O", "4a", 0.0867, 0.3312, 0.2025], ["O", "4a", 0.0867, 0.8439, 0.8164], ["O", "4a", 0.0963, 0.2881, 0.3918], ["O", "4a", 0.0968, 0.9816, 0.2249], ["O", "4a", 0.1012, 0.1552, 0.8149], ["O", "4a", 0.1296, 0.6646, 0.2623], ["O", "4a", 0.1964, 0.7158, 0.5593]]}}, "measured": ["Measured at 163 K: a = 5.683 Å, b = 12.394 Å and c = 16.849 Å (Cao et al., Inorganic Chemistry, 2011; COD 4327180). The relaxed volume is 1.5% smaller. In the measured cell, the relaxed fractional coordinates put every atom within 0.08 Å of its measured place."], "notes_on_the_results": {"notes": ["Relaxed Bi₂I₄O₁₃: space group P2_12_12_1, 76 atoms in the primitive cell, 15.38 Å³ per atom, 6.44 g/cm³", "Neighbours: Bi1 has 7 O at 2.28 to 2.65 Å [1 more O at 3.08 Å]. Bi2 has 8 O (5 at 2.26 to 2.37 and 3 at 2.68 to 2.85 Å). I1, I2 and I4 have 3 O at 1.83 to 1.88 Å [IO₃ trigonal pyramid]. I3 has 4 O at 1.83 to 2.06 Å. O1, O3 and O5 have 1 I at 1.85 to 1.88 Å and 1 Bi at 2.28 to 2.36 Å (I–O–Bi 117 to 143°). O2, O6, O11 and O13 have 1 I at 1.83 to 1.84 Å and 1 Bi at 2.57 to 2.85 Å (I–O–Bi 115 to 131°). O4 and O9 have 1 I at 1.85 Å. O7, O10 and O12 have 1 I at 1.89 to 2.06 Å and 2 Bi at 2.26 to 2.37 Å. O8 has 1 I at 1.86 Å and 2 Bi at 2.59 and 2.68 Å. The shortest Bi–Bi distance is 3.76 Å.", "Formation energy: −0.675 eV per atom, from rhombohedral Bi (space group R-3m), solid I₂ (space group Cmce) and O₂ molecules.", "Magnetism: no moments survive from a start with parallel spins.", "Band gap (vdW-DF-cx): 2.79 eV, direct, at Γ. Spin–orbit coupling, which is left out, may narrow this gap. In our tests on 266 insulators with bismuth, pooled over methods from PBE and r²SCAN to hybrids and G₀W₀, it took 0.45 eV off the gap in the median, and up to 1.7."]}, "run_times": {"this_calculation": ["The learned potential PET-MAD, first guess at the structure, which DFT may not use (76 atoms): 23 s on 4 vCPUs (AMD EPYC).", "VASP, vdW-DF-cx single point, 2 runs (76 atoms): 15 min (6 k-points, spin-polarised, light settings) and 32 min (20 k-points) on 32 vCPUs.", "The learned potential PET-OMat, finite-difference Hessian to precondition DFT's relaxation (76 atoms): 47 s on 4 vCPUs (AMD EPYC).", "VASP, vdW-DF-cx relaxation (76 atoms, 6 k-points, 5 steps): 56 min on 32 vCPUs (Intel Xeon).", "VASP, vdW-DF-cx single point with band energies (76 atoms, 8 k-points, bands at 36 k-points): 66 min on 32 vCPUs (Intel Xeon).", "Together these used 90 vCPU-hours."]}}